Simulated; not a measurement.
{"title": "First ligand exchange, on aminated monoclinic HfO₂(001), with 3.8 bridging NH₂ and 3.8 bridging OH per nm²: AlMe₃ monomer binds at N–H and loses Me as CH₄", "sort": "first ligand exchange", "process": "Steps of this sort occur in a precursor's half-cycle of atomic layer deposition. These molecules and this surface are one of many combinations that were calculated for comparison, and need not be a working process.", "equation": "N–H* + AlMe₃ → N–AlMe₂* + CH₄", "notation": "A star marks what is bound to the surface. Me is methyl. AlMe₃ arrives as a monomer. Such compounds can form dimers or chains, and the energies leave out what it takes to part those.", "surface": "aminated monoclinic HfO₂(001), with 3.8 bridging NH₂ and 3.8 bridging OH per nm²", "molecules": ["AlMe₃, trimethylaluminium (TMA)", "CH₄, methane"], "series": [{"series": "on several surfaces: AlMe₃ monomer binds at X–H and loses Me as CH₄", "what_changes": "the surface", "here": "aminated monoclinic HfO₂(001), with 3.8 bridging NH₂ and 3.8 bridging OH per nm²"}, {"series": "on aminated monoclinic HfO₂(001), with 3.8 bridging NH₂ and 3.8 bridging OH per nm²: MMe₃ binds at N–H and loses Me as CH₄", "what_changes": "the central atom M", "here": "Al (monomer)"}], "method": {"slab": "The slab was cut from the bulk crystal, with 4 trilayers, of which the lowest is held. NH₃ was split on it, at places that were sought with the learned potential PET-MAD and ranked in r²SCAN+rVV10. Its back has the same ending, which is held too. The cell has r²SCAN+rVV10's own lattice constants. For this record DFT relaxed all but the 40 held atoms of the slab's 128 (Hf₃₂N₈H₂₄O₆₄), in a periodic cell of 10.18 by 10.37 Å at 90° (1.06 nm²) that is 27.5 Å high. Any DFT that went into making the slab beforehand, as for its lattice constants, was done in our DFT code, another plane-wave PAW code.", "dft": "Plane-wave PAW DFT in VASP 6.6.1, with a cutoff of 500 eV, the Γ point alone, Gaussian smearing of 0.01 eV and a dipole correction. Each gas is one molecule in a box, at the same cutoff. The PAW datasets are VASP's Al, C_GW_new, H_GW, Hf_sv_GW, N_GW_new and O_GW_new, whose projectors are applied in real space on slabs. Structures were converged on r²SCAN+rVV10's own forces, to 0.03 eV/Å unless a doubt says otherwise, by our optimiser, in which a learned potential only chooses the next point. Each energy is then a single point from a fresh start, with its total moment held at a whole number. Where a closed shell on a slab had orbitals that polarise easily, or a narrow gap, a start with opposed moments was tried too, and a triplet if that won, if the gap was narrow or, in r²SCAN+rVV10, if one atom had filled and empty levels close together. A molecule with a small gap was tried at other total moments. Other methods began from r²SCAN+rVV10's moments, and on a slab kept an open shell's total. The lowest state is given, and that search can miss a lower one. The values in HSE06-D3(BJ), rev-vdW-DF2 and RPBE are such single points on r²SCAN+rVV10's structures, and not those methods' own minima or saddles. RPBE has no dispersion term, so can put a state that dispersion binds, as it does a large adsorbed molecule, far too high. Short launches in RPBE start each run, seed its spins, and print the charges of r²SCAN+rVV10's orbitals, which they then hold still. Their energies and forces, of which VASP can warn, aren't used.", "search": "Paths were searched with the potential PET-MAD (PET-MAD-S 1.6, learned from r²SCAN without spin), with D3(BJ) added. From 2 choices of reacting atoms it relaxed 224 poses with the bonds half made, tried to climb from 32 of them to saddles, and drove the bonds from 20 other starts, and found 50 paths, repeats included. A second learned potential made 160 further searches for saddles and relaxed 200 poses of the adsorbed gas. 5 of the lowest paths were then tried in DFT. The record gives one that runs downhill from the gas if there is one, and otherwise the lowest, preferring those without side reactions. Each saddle has a negative curvature in DFT, and was followed down on both sides. A lower path, or another reaction altogether, may exist. Any barrier between the gas and the path's start wasn't searched for in DFT.", "zero_point_terms": "They are harmonic, from the vibrations of 18 atoms at and around the reacting bonds, with all the others held. Each is for r²SCAN+rVV10's own states, and needn't suit a method whose value is between others. DFT's are from central differences of 0.03 Å, which soften the turning of an X–H, so that a free H₂'s or HF's reads up to about 200i cm⁻¹. "}, "known_errors": ["This sort of step missed our check against measurements. Against 4 measured apparent activation energies, of silanes with silica's OH and of water with Al–CH₃, with zero-point terms added, r²SCAN+rVV10 was off by 0.27 eV on average (31% of their mean size), and too low in 2. On the same structures the error was 0.26 eV (30%) in HSE06-D3(BJ), 0.28 eV (33%) in rev-vdW-DF2, 0.48 eV (56%) in RPBE. Of 5 differences over 0.3 eV between those cases, r²SCAN+rVV10 had the right sign in 3, and was off by 0.45 eV (55%) on average. One reference was measured in supercritical CO₂, and one is our slope through two measured rates. No barrier of a metal precursor, or on a nitride, was checked. As a rough test of energies, one molecule's ligand exchanges in r²SCAN+rVV10 released this share of a whole cycle's measured heat, which includes the film's condensation: 72% for Al₂O₃. These checks, and any counts of repeated searches, are from calculations in our DFT code, another code. On our DFT code's structures for 81 cases, VASP's barriers and energies differed from that code's by a mean 0.016 eV in r²SCAN+rVV10 (1.4% of their mean size), by 0.009 eV or less in HSE06-D3(BJ) and RPBE (under 1%), and by 0.031 eV in rev-vdW-DF2 (3%). In the 38 quickest of 64 cases that were repeated whole, r²SCAN+rVV10's values differed by a median 0.013 eV (1%). But three of those searches ended with another path or site, and had values up to fourfold, or 1.5 eV, apart.", "In 97 random steps of this kind, searched with one potential, a second search with twice the tries found a path more than 0.1 eV lower, or one with no barrier, in 16, where barriers averaged 0.9 eV. Three slower ones hadn't ended, and neither search can find a mechanism that wasn't among its routes.", "In our DFT code, a finer k-mesh moved barriers and reaction energies by under 0.01 eV on average (under 1%), and by 0.17 eV at most.", "Energies are electronic ones, extrapolated to no smearing, with no zero-point, thermal or entropy terms and no spin–orbit coupling. They hold for this slab and coverage, and the slab's size wasn't varied for this case."], "reacting_bonds": {"site_and_mechanism": "at an NH₂ bonded to two Hf, with that group's own hydrogen", "bonds_to_form": ["H126–C134", "Al129–N117"], "bonds_to_break": ["N117–H126", "Al129–C134"]}, "outcome": "One saddle was found on the path.", "values": [{"quantity": "barrier", "definition": "The energy of the saddle less that of the path's start.", "eV": {"r²SCAN+rVV10": 1.05, "HSE06-D3(BJ)": 1.13, "rev-vdW-DF2": 0.98, "RPBE": 0.98}, "agreement": "The slab's 3 methods with dispersion span 0.15 eV, or 14% of r²SCAN+rVV10's value.", "zero_point_term_to_add_eV": {"r²SCAN+rVV10": -0.11}}, {"quantity": "saddle's energy from the gas", "definition": "The energy of the saddle less that of the reactants apart. It's negative where the saddle lies below the gas's level.", "eV": {"r²SCAN+rVV10": -0.59, "HSE06-D3(BJ)": -0.61, "rev-vdW-DF2": -0.37, "RPBE": 0.85}, "agreement": "The slab's 3 methods with dispersion agree on the sign, and span 0.24 eV, or 41% of r²SCAN+rVV10's value. RPBE, without dispersion, has the opposite sign to r²SCAN+rVV10.", "zero_point_term_to_add_eV": {"r²SCAN+rVV10": -0.04}}, {"quantity": "reverse barrier", "definition": "The energy of the saddle less that of the path's end.", "eV": {"r²SCAN+rVV10": 1.84, "HSE06-D3(BJ)": 1.91, "rev-vdW-DF2": 1.78, "RPBE": 1.93}, "agreement": "The slab's 3 methods with dispersion span 0.13 eV, or 7% of r²SCAN+rVV10's value.", "zero_point_term_to_add_eV": {"r²SCAN+rVV10": -0.06}}, {"quantity": "adsorption energy", "definition": "The energy of the path's start less that of the reactants apart. It's negative where the gas binds, before it reacts. Only places near the reacting sites were searched.", "eV": {"r²SCAN+rVV10": -1.64, "HSE06-D3(BJ)": -1.73, "rev-vdW-DF2": -1.35, "RPBE": -0.13}, "agreement": "The slab's 3 methods with dispersion agree on the sign, and span 0.38 eV, or 23% of r²SCAN+rVV10's value. RPBE, without dispersion, has the same sign as r²SCAN+rVV10.", "zero_point_term_to_add_eV": {"r²SCAN+rVV10": 0.07}}, {"quantity": "reaction energy", "definition": "The energy of the products apart less that of the reactants apart. It's negative where the step releases energy. The surface after was relaxed from this path's end, and may not be in its lowest form.", "eV": {"r²SCAN+rVV10": -2.17, "HSE06-D3(BJ)": -2.23, "rev-vdW-DF2": -1.95, "RPBE": -1.22}, "agreement": "The slab's 3 methods with dispersion agree on the sign, and span 0.28 eV, or 13% of r²SCAN+rVV10's value. RPBE, without dispersion, has the same sign as r²SCAN+rVV10.", "zero_point_term_to_add_eV": {"r²SCAN+rVV10": 0.01}}, {"quantity": "reaction energy to the lowest product found", "definition": "The same equation's energy, to the lowest product of a separate search over sites and conformers, which a learned potential proposed and DFT relaxed. No path to that product was calculated. This case's series take this value. Its route or site, before it relaxed: with the Al set on one N and one O of the face's, in a search over the places beside its anchor. In it N117 is bonded to H126, Al129, Hf101 and Hf98; Al129 is bonded to O115, N117, C130 and C138.", "eV": {"r²SCAN+rVV10": -2.31, "HSE06-D3(BJ)": -2.37, "rev-vdW-DF2": -2.06, "RPBE": -1.31}, "agreement": "The slab's 3 methods with dispersion agree on the sign, and span 0.31 eV, or 13% of r²SCAN+rVV10's value. RPBE, without dispersion, has the same sign as r²SCAN+rVV10."}, {"quantity": "reaction energy before anything leaves", "definition": "The energy of the path's end less that of the reactants apart.", "eV": {"r²SCAN+rVV10": -2.43, "HSE06-D3(BJ)": -2.51, "rev-vdW-DF2": -2.16, "RPBE": -1.09}, "agreement": "The slab's 3 methods with dispersion agree on the sign, and span 0.35 eV, or 14% of r²SCAN+rVV10's value. RPBE, without dispersion, has the same sign as r²SCAN+rVV10.", "zero_point_term_to_add_eV": {"r²SCAN+rVV10": 0.02}}, {"quantity": "desorption energy of what leaves", "definition": "The energy of the products apart less that of the path's end. It includes the surface's relaxation afterwards, and no barrier to it was searched for.", "eV": {"r²SCAN+rVV10": 0.26, "HSE06-D3(BJ)": 0.28, "rev-vdW-DF2": 0.21, "RPBE": -0.14}, "agreement": "The slab's 3 methods with dispersion agree on the sign, and span 0.07 eV, or 27% of r²SCAN+rVV10's value. RPBE, without dispersion, has the opposite sign to r²SCAN+rVV10.", "zero_point_term_to_add_eV": {"r²SCAN+rVV10": -0.01}}], "rate_constants": {"about": "log₁₀ of rates in s⁻¹ over one saddle at one site, by harmonic transition-state theory. Each takes its method's energies, and r²SCAN+rVV10's quantum vibrations of the atoms that the zero-point terms cover, with those under 50 cm⁻¹ raised to that. The spread is that of the methods with dispersion. It isn't the whole error, since tunnelling, other paths, anharmonic motion and the other atoms' entropy are left out. None is given where a barrier is too low for the theory, or from a molecule that the method binds by under 3kT. They haven't been checked against measurements, and aren't rates of growth or etching.", "tables": [{"of": "From the gas over the saddle. It's for a free site and an ideal gas at 1 Torr, and holds while adsorbed molecules mostly desorb again. None is given where they would mostly fill the site.", "rates": [{"celsius": 300, "log10_per_second": {"r²SCAN+rVV10": null, "HSE06-D3(BJ)": null, "rev-vdW-DF2": 3.0, "RPBE": -7.8}}, {"celsius": 400, "log10_per_second": {"r²SCAN+rVV10": 4.1, "HSE06-D3(BJ)": 4.2, "rev-vdW-DF2": 2.5, "RPBE": -6.6}, "spread_in_decades": 1.7}]}, {"of": "From the path's start over the saddle. The molecule can desorb instead, so this doesn't rank gases by how readily they react.", "rates": [{"celsius": 100, "log10_per_second": {"r²SCAN+rVV10": 0.0, "HSE06-D3(BJ)": -1.0, "rev-vdW-DF2": 1.0, "RPBE": null}, "spread_in_decades": 2.0}, {"celsius": 200, "log10_per_second": {"r²SCAN+rVV10": 2.7, "HSE06-D3(BJ)": 1.9, "rev-vdW-DF2": 3.5, "RPBE": null}, "spread_in_decades": 1.6}, {"celsius": 300, "log10_per_second": {"r²SCAN+rVV10": 4.5, "HSE06-D3(BJ)": 3.8, "rev-vdW-DF2": 5.2, "RPBE": null}, "spread_in_decades": 1.4}, {"celsius": 400, "log10_per_second": {"r²SCAN+rVV10": 5.8, "HSE06-D3(BJ)": 5.2, "rev-vdW-DF2": 6.3, "RPBE": null}, "spread_in_decades": 1.1}]}, {"of": "Backwards from the path's end over the saddle. The molecule can desorb instead, so this doesn't rank gases by how readily they react.", "rates": [{"celsius": 100, "log10_per_second": {"r²SCAN+rVV10": -13.6, "HSE06-D3(BJ)": -14.5, "rev-vdW-DF2": -12.8, "RPBE": null}, "spread_in_decades": 1.7}, {"celsius": 200, "log10_per_second": {"r²SCAN+rVV10": -8.6, "HSE06-D3(BJ)": -9.3, "rev-vdW-DF2": -8.0, "RPBE": null}, "spread_in_decades": 1.3}, {"celsius": 300, "log10_per_second": {"r²SCAN+rVV10": -5.4, "HSE06-D3(BJ)": -6.0, "rev-vdW-DF2": -4.9, "RPBE": null}, "spread_in_decades": 1.1}, {"celsius": 400, "log10_per_second": {"r²SCAN+rVV10": -3.1, "HSE06-D3(BJ)": -3.6, "rev-vdW-DF2": -2.7, "RPBE": null}, "spread_in_decades": 0.9}]}]}, "notes": ["HSE06-D3(BJ)'s exact exchange is on VASP's coarser grid (PRECFOCK = Fast). "], "states": {"about": "All of these are r²SCAN+rVV10's, unless a key names another method. An atom's number is its place in the cell, and a bonded neighbour is any atom within about 1.3 times the sum of the covalent radii, which at a saddle can be a mere contact. Energies count from the surface before the step, with any arriving gas far away. An imaginary wavenumber is from DFT's curvature along a direction that the optimiser's model gave, so its size is roughly a lower limit. Stiff vibrations are the harmonic ones above 1300 cm⁻¹, of the atoms around the reacting bonds alone. A slab's gap and edges are those of the whole thin slab at its k-points, surface states and underside included, so they aren't the material's own. Where a molecule has no bound empty level, its LUMO is a state of its box. The dipole is the whole cell's, and is positive where its positive end is on top. Bader's charges are from VASP's smooth valence density, in basins that critic2 found, and in tests lay up to 0.23 e from those of our DFT code (about 6% of Si's, and 10% of H's). ", "in_order": [{"state": "the surface before the step", "is": "a minimum", "lengths_Å": {"N117–H126": 1.01}, "stiff_vibrations_per_cm": [1555, 3476, 3558], "bonded_neighbours_Å": {"N117": "H121 1.01, H126 1.01, Hf101 2.20, Hf98 2.30", "H126": "N117 1.01"}, "bader_charges_e": {"N117": -1.42, "H126": 0.42}, "gap_eV": {"r²SCAN+rVV10": 4.23, "HSE06-D3(BJ)": 5.33}, "band_edges_from_the_vacuum_eV": {"r²SCAN+rVV10": {"highest_filled": -6.02, "lowest_empty": -1.79}, "HSE06-D3(BJ)": {"highest_filled": -6.71, "lowest_empty": -1.38}}, "dipole_e_Å": -0.01}, {"state": "the arriving gas", "is": "a molecule of AlC₃H₉", "lengths_Å": {"Al129–C134": 1.95}, "bonded_neighbours_Å": {"Al129": "C134 1.95, C130 1.95, C138 1.95", "C134": "H135 1.09, H136 1.10, H137 1.10, Al129 1.95"}, "bader_charges_e": {"Al129": 2.25, "C134": -0.66}, "homo_lumo_gap_eV": {"r²SCAN+rVV10": 5.73, "HSE06-D3(BJ)": 6.39}}, {"state": "the path's start", "is": "a minimum", "energy_eV": -1.64, "lengths_Å": {"H126–C134": 2.12, "Al129–N117": 3.26, "N117–H126": 1.02, "Al129–C134": 2.0}, "bonded_neighbours_Å": {"N117": "H121 1.02, H126 1.02, Hf101 2.17, Hf98 2.29", "H126": "N117 1.02", "Al129": "O114 1.89, C138 2.00, C134 2.00, C130 2.00", "C134": "H135 1.10, H136 1.10, H137 1.10, Al129 2.00"}, "bader_charges_e": {"N117": -1.47, "H126": 0.47, "Al129": 2.33, "C134": -0.62, "sum over the atoms from the gas": 0.02}, "gap_eV": {"r²SCAN+rVV10": 3.34, "HSE06-D3(BJ)": 4.3}, "dipole_e_Å": -0.56, "other_bonds_since_the_reactants": "O114–Al129 formed"}, {"state": "the saddle", "is": "a saddle", "energy_eV": -0.59, "lengths_Å": {"H126–C134": 1.26, "Al129–N117": 2.99, "N117–H126": 1.53, "Al129–C134": 2.23}, "angles_deg": {"N117–H126–C134": 166, "Al129–C134–H126": 65, "H126–N117–Al129": 39, "C134–Al129–N117": 62}, "imaginary_wavenumber_per_cm": 690, "bonded_neighbours_Å": {"N117": "H121 1.02, Hf101 2.08, Hf98 2.22", "H126": "C134 1.26", "Al129": "O114 1.79, C130 1.97, C138 1.97, C134 2.23", "C134": "H136 1.09, H135 1.09, H137 1.10, H126 1.26, Al129 2.23"}, "bader_charges_e": {"N117": -1.5, "H126": 0.28, "Al129": 2.35, "C134": -0.5}, "gap_eV": {"r²SCAN+rVV10": 3.44, "HSE06-D3(BJ)": 4.39}, "dipole_e_Å": -0.07, "other_bonds_since_the_reactants": "O114–Al129 formed"}, {"state": "the path's end", "is": "a minimum", "energy_eV": -2.43, "lengths_Å": {"H126–C134": 1.09, "Al129–N117": 1.9, "N117–H126": 3.6, "Al129–C134": 5.01}, "bonded_neighbours_Å": {"N117": "H121 1.02, Al129 1.90, Hf101 2.16, Hf98 2.28", "H126": "C134 1.09", "Al129": "O114 1.86, N117 1.90, C138 1.96, C130 1.99", "C134": "H137 1.09, H135 1.09, H126 1.09, H136 1.09"}, "bader_charges_e": {"N117": -1.73, "H126": 0.03, "Al129": 2.35, "C134": -0.05}, "gap_eV": {"r²SCAN+rVV10": 3.68, "HSE06-D3(BJ)": 4.65}, "dipole_e_Å": -0.31, "other_bonds_since_the_reactants": "O114–Al129 formed"}, {"state": "the surface after the step", "is": "a minimum", "lengths_Å": {"Al129–N117": 1.9}, "bonded_neighbours_Å": {"N117": "H121 1.02, Al129 1.90, Hf101 2.16, Hf98 2.28", "Al129": "O114 1.86, N117 1.90, C138 1.96, C130 1.98"}, "bader_charges_e": {"N117": -1.72, "Al129": 2.35}, "gap_eV": {"r²SCAN+rVV10": 3.65, "HSE06-D3(BJ)": 4.63}, "band_edges_from_the_vacuum_eV": {"r²SCAN+rVV10": {"highest_filled": -6.03, "lowest_empty": -2.38}, "HSE06-D3(BJ)": {"highest_filled": -6.62, "lowest_empty": -1.99}}, "dipole_e_Å": -0.34, "other_bonds_since_the_reactants": "O114–Al129 formed"}, {"state": "the leaving gas", "is": "a molecule of CH₄", "lengths_Å": {"H126–C134": 1.09}, "bonded_neighbours_Å": {"H126": "C134 1.09", "C134": "H126 1.09, H136 1.09, H137 1.09, H135 1.09"}, "bader_charges_e": {"H126": -0.01, "C134": 0.08}, "homo_lumo_gap_eV": {"r²SCAN+rVV10": 9.68, "HSE06-D3(BJ)": 10.15}}]}, "structures": {"about": "Positions in Å of the reacting groups and the atoms that hold them, with the vacuum along +z. The slab is periodic in its plane, so two bonded atoms may be printed a cell apart. The minima and saddles are r²SCAN+rVV10's.", "the path's start": "Hf98 6.77 7.93 15.94; Hf101 8.85 10.57 16.23; O114 7.32 11.56 17.21; N117 8.09 8.97 17.49; H121 8.78 8.28 17.75; H126 7.57 9.18 18.34; Al129 7.21 11.66 19.10; C130 9.13 11.92 19.59; H131 9.37 12.94 19.92; H132 9.86 11.70 18.79; H133 9.41 11.26 20.41; C134 6.40 10.02 19.91; H135 7.03 9.15 20.14; H136 5.50 9.64 19.40; H137 6.05 10.38 20.88; C138 5.80 13.01 19.52; H139 4.82 12.52 19.40; H140 5.87 13.24 20.59; H141 5.72 13.98 19.01", "the saddle": "Hf98 6.81 7.96 15.98; Hf101 8.85 10.49 16.23; O114 7.31 11.58 17.20; N117 8.03 9.05 17.48; H121 8.64 8.35 17.89; H126 7.24 9.51 18.70; Al129 7.29 11.53 18.99; C130 9.13 11.70 19.67; H131 9.31 12.69 20.11; H132 9.92 11.57 18.91; H133 9.36 10.97 20.46; C134 6.53 9.58 19.75; H135 6.80 8.55 20.00; H136 5.46 9.61 19.51; H137 6.71 10.15 20.67; C138 5.75 12.58 19.63; H139 4.80 12.11 19.34; H140 5.72 12.64 20.73; H141 5.72 13.60 19.25", "the path's end": "Hf98 6.79 7.98 16.00; Hf101 8.89 10.53 16.18; O114 7.33 11.56 17.16; N117 7.98 9.13 17.56; H121 8.60 8.42 17.95; H126 5.63 6.73 18.86; Al129 7.54 10.57 18.73; C130 9.24 11.27 19.48; H131 9.08 12.18 20.07; H132 10.03 11.52 18.75; H133 9.71 10.55 20.16; C134 4.86 6.43 19.58; H135 5.10 5.42 19.94; H136 3.87 6.42 19.11; H137 4.85 7.13 20.41; C138 5.91 10.58 19.81; H139 5.07 10.08 19.33; H140 6.05 10.08 20.78; H141 5.59 11.60 20.05"}, "run_times": ["search for the step's paths with the learned potential PET-MAD and D3(BJ) (141 atoms): 3,164 s on 16 vCPUs (AMD EPYC).", "first guesses at the step's saddles with the learned potential PET-MAD and D3(BJ) (141 atoms): 591 s on 16 vCPUs (AMD EPYC).", "searches for saddles and their ends with a learned potential, and not DFT, 3 runs (141 atoms): 20 to 92 s each on one shared H100.", "turning groups about their bonds, with no energies: 3 s on 4 vCPUs (AMD EPYC).", "relaxations with a learned potential, and not DFT, 2 runs (136 to 141 atoms): 26 to 37 s each on one shared H100.", "checks of the proposed structures with the learned potential PET-MAD and D3(BJ), 2 runs (141 atoms): 39 to 208 s each on 8 vCPUs (AMD EPYC, Intel Xeon).", "r²SCAN+rVV10 relaxation in VASP, with the learned potential PET-MAD choosing the steps, 10 runs (128 to 141 atoms): 443 to 930 s each on 32 vCPUs (AMD EPYC, Intel Xeon).", "r²SCAN+rVV10 single point in VASP, after a rough start in RPBE, 13 runs (128 to 141 atoms): 260 to 631 s each on 32 vCPUs (AMD EPYC, Intel Xeon).", "r²SCAN+rVV10 relaxation of a molecule in VASP, with the learned potential PET-MAD choosing the steps, 3 runs (5 to 13 atoms): 105 to 1,055 s each on 8 vCPUs (AMD EPYC, Intel Xeon).", "r²SCAN+rVV10 single point of a molecule in VASP, after a rough start in RPBE, 3 runs (5 to 13 atoms): 106 to 161 s each on 8 vCPUs (AMD EPYC, Intel Xeon).", "r²SCAN+rVV10 search for saddles and their ends in VASP, with the learned potential PET-MAD choosing the steps (141 atoms): 9,665 s on 32 vCPUs (AMD EPYC).", "search for the lowest product with the learned potential PET-MAD and D3(BJ) (141 atoms): 549 s on 16 vCPUs (AMD EPYC).", "relaxations with the learned potential PET-MAD and D3(BJ) (136 atoms): 97 s on 16 vCPUs (AMD EPYC).", "rev-vdW-DF2 single point in VASP, after a rough start in RPBE, 6 runs (128 to 141 atoms): 161 to 460 s each on 16 vCPUs (AMD EPYC, Intel Xeon).", "RPBE single point in VASP, after a rough start in RPBE, 6 runs (128 to 141 atoms): 123 to 362 s each on 16 vCPUs (AMD EPYC, Intel Xeon).", "HSE06-D3(BJ) single point in VASP, after a rough start in RPBE, 6 runs (128 to 141 atoms): 908 to 4,132 s each on 32 vCPUs (AMD EPYC).", "rev-vdW-DF2 single point of a molecule in VASP, after a rough start in RPBE, 2 runs (5 to 13 atoms): 37 to 67 s each on 8 vCPUs (AMD EPYC, Intel Xeon).", "RPBE single point of a molecule in VASP, after a rough start in RPBE, 2 runs (5 to 13 atoms): 23 to 40 s each on 8 vCPUs (AMD EPYC, Intel Xeon).", "HSE06-D3(BJ) single point of a molecule in VASP, after a rough start in RPBE, 2 runs (5 to 13 atoms): 30 to 89 s each on 8 vCPUs (AMD EPYC, Intel Xeon).", "r²SCAN+rVV10 force constants by finite differences in VASP, 5 runs (128 to 141 atoms): 3,558 to 12,788 s each on 32 vCPUs (AMD EPYC, Intel Xeon).", "r²SCAN+rVV10 force constants by finite differences in VASP, 2 runs (5 to 13 atoms): 900 to 3,906 s each on 8 vCPUs (AMD EPYC, Intel Xeon)."]}